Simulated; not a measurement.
{"formula": "Na2PtSe2", "space_group": "Cmc2_1", "property": "point defect", "of": {"defect": "Se vacancy", "site": ["Se", "4a", 0, 0.0511, 0.2611]}, "method": {"name": "r²SCAN supercell at one k-point, searched from several starting structures in PBEsol, corrected for its size, and set against HSE06's band edges", "program": "VASP 6.6.1, with our DFT code for the band edges and the permittivity, and pydefect 0.10.1 for the correction", "known_error": "Seven anion vacancies' levels were 0.6 eV from measured ones on average; formation energies were 0.5 eV off for Schottky and Frenkel pairs, nearly all in halides, and a like calculation of neutral oxygen vacancies was 0.8 eV off."}, "notes": ["Charges from +2 to −2 were calculated, in a supercell of 50 atoms whose images lie 10.7 Å apart. There, at one mean-value k-point, away from Γ, VASP relaxed twelve defect structures with PBEsol, and then, with r²SCAN, the best at each charge that the defect held. A relaxation stops, often at its first step in the second functional, once it is predicted to gain under 4 meV more in the first or 8 meV in the second, and that gain is counted. One that runs out of steps may have up to 50 meV left. The size correction (after Kumagai and Oba) uses a static permittivity of 7.9 to 16.2 by axis. Of two sites it is on the one that is lowest at a charge of +2, by 0.07 eV in PBEsol. Its other charges were started only there, and on another site its levels may differ.", "The remaining notes are on the crystal's structure and ground state.", "The gap in r²SCAN is typically 20 to 30% too narrow, by our tests."], "caution": "Some of these results are doubtful; see the notes after them.", "values": {"host_band_gap_eV": 1.83, "stable_charges": [0, -1, -2], "further_charges_may_be_stable": true, "transition_levels": [{"charges": "0/-1", "above_valence_band_eV": 1.62, "below_conduction_band_eV": 0.2}, {"charges": "-1/-2", "above_valence_band_eV": 1.64, "below_conduction_band_eV": 0.19}], "formation_energy_with_fermi_level_at_valence_band_top_eV": {"+2": 2.24, "0": 1.82, "-1": 3.44, "-2": 5.08}, "formation_energy_with_fermi_level_in_mid_gap_eV": 1.82, "growth_for_these_energies": {"favours_the_defect": "most", "chemical_potentials_from_elements_at_0_K_eV": {"Se": -1.04}, "in_equilibrium_with": ["elemental Pt", "solid Na₂Se from the Materials Project"]}, "opposite_growth": {"chemical_potentials_from_elements_at_0_K_eV": {"Se": -0.33}, "in_equilibrium_with": ["solid Na₂Se from the Materials Project", "solid PtSe₂ from the Materials Project"], "adds_to_formation_energy_eV": 0.71}, "unpaired_electrons": {"0": 0, "-1": 1, "-2": 0}, "capture_of_a_carrier": {"charge_before": -1, "captures": "hole", "zero_phonon_line_eV": 1.62, "relaxation_energy_eV": 0.36, "mean_phonon_energy_meV": 17, "huang_rhys_factor": 20.9, "classical_barrier_to_nonradiative_capture_eV": 1.11, "emission_peak_if_radiative_eV": 1.27, "emission_width_at_300_K_eV": 0.33}}, "structure": {"cell": {"a": 3.709, "b": 10.748, "c": 11.309}, "sites": [["Na", "4a", 0, 0.0618, 0], ["Na", "4a", 0, 0.3253, 0.2287], ["Pt", "4a", 0, 0.3632, 0.882], ["Se", "4a", 0, 0.0511, 0.2611], ["Se", "4a", 0, 0.2225, 0.503]], "relaxed_in": "r²SCAN", "starting_structure": "a calculated one from the Materials Project"}, "ground_state": {"method": "r²SCAN", "program": "our DFT code", "energy_above_hull_meV_per_atom": 0, "magnetic_order": "none"}, "notes_on_the_results": {"notes": ["Aligned by the mean electrostatic potential, HSE06's valence-band top lies 0.44 eV below r²SCAN's, and its conduction-band bottom 0.26 eV above r²SCAN's, whose gap is 1.13 eV with the supercell's settings. These values leave out spin–orbit coupling, which narrows the ground state's gap by 0.02 eV. Unless it is said below, a deep level stays put while those edges move, so its depth changes by that edge's shift.", "It isn't clear whether one of its orbitals shifts with a band edge from r²SCAN to HSE06, which leaves its donor level (between 1.44 and 1.83 eV below the conduction-band bottom) unsettled.", "At a charge of 0, its 2 nearest Pt (at first 2.48 Å away) move by under 0.05 Å on average, and its 3 nearest Na (at first 2.96 Å away) move about 0.05 Å inwards. At a charge of −1, with one unpaired electron and 61% of the atoms' spin on two Pt, its 2 nearest Pt (at first 2.48 Å away) move about 0.05 Å inwards, and its 3 nearest Na (at first 2.96 Å away) move about 0.1 Å inwards. At a charge of −2, one Na atom nearby moves 1.0 Å towards the site, and then has 3 Se at 3.04 to 3.18 Å, 4 Pt at 3.16 to 3.52 Å and 3 Na at 3.33 to 3.63 Å.", "At a charge of −1 the defect can capture a hole from the valence-band top, which frees 1.62 eV. The atoms then move, by 3.9 amu^½ Å in mass-weighted distance, and give 0.36 eV to phonons, so the emission peaks at 1.27 eV. Of that relaxation, 0.12 eV is the correction for the cell's size, mostly for the ions' polarisation beyond it. The motion and its forces are only those within the cell. By the forces that set off that motion, the phonons' mean energy is 17 meV, and so the Huang–Rhys factor is 21. That makes the band 0.19 eV wide at half its height in the cold, and 0.33 eV at 300 K. The two states' parabolas cross 1.1 eV up, which is the classical barrier to capture without light. Any error in HSE06's gap passes into these energies. Stiff modes rule the phonons' mean energy, so the Huang–Rhys factor is a lower bound. In our tests in GaN, this method's emission peaks were 0.15 to 0.9 eV too low.", "That near the conduction-band bottom, and at so high a charge, (−1/−2) may not lie in the gap at all, given the error of the correction for the cell's size.", "The charge +1 would be stable if its energy weren't taken to move with the valence-band top from r²SCAN to HSE06. In our runs HSE06 gave about two thirds of such defects a positive charge, so any level near that band may be wrong, and +1 may be stable.", "These numbers aren't settled, and are only for information. With the Fermi level at the valence-band top, the formation energy came out at 1.87 eV at a charge of +1.", "At a charge of +2, where it isn't stable, the last carriers may be the band's own, which only so small a cell holds near the defect. The level (0/−1) lies inside r²SCAN's own conduction band, and would leave the gap if it moved with that edge to HSE06's. The level (−1/−2) lies inside r²SCAN's own conduction band, and would leave the gap if it moved with that edge to HSE06's. The charge −1 is stable by only 0.01 eV, which is within this method's error, so it may not be stable at all. Only the nearest neighbours are listed, so longer bonds may be left out.", "The remaining notes are on the crystal's structure and ground state.", "An estimate puts this formula's other structure higher. It rests on a stored DFT result in our DFT code's r²SCAN+rVV10, shifted by a fit to the scale of our DFT code's r²SCAN. Only the shift depends on a structure that a learned potential relaxed."]}, "run_times": {"this_property": ["Our DFT code, r²SCAN single point (10 atoms, 48 k-points): 9 s on 4 vCPUs (AMD EPYC).", "Our DFT code, HSE06 single point with band energies (10 atoms, 96 k-points, bands at 4 k-points): 2.0 min on 16 vCPUs (AMD EPYC).", "Our DFT code, r²SCAN single point with band energies (10 atoms, 96 k-points, bands at 4 k-points): 14 s on 4 vCPUs (AMD EPYC).", "Our DFT code, r²SCAN DFPT Γ-point phonons, permittivity and Born charges with their ground state (10 atoms, 80 k-points, further k-points of its own for the field's response): 51 s on 16 vCPUs (AMD EPYC).", "pydefect, finite-size charge corrections, 14 runs: 2 to 4 s each on 4 vCPUs, summing to 34 s.", "Its runs, timed or not, include those on the perfect crystal, and any on an element, but not those behind its hull of competing phases."]}}